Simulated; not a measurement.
{"material": "amorphous C₅₉H₂₀Si₁₁O₁₀ at 2.711 g/cm³", "family": "covalent amorphous films", "design": {"base": "C", "second": "H", "second_percent": 20, "third": "O", "third_percent": 10, "fourth": "Si", "fourth_percent": 11, "packing": 99}, "nominal_atomic_percent": {"C": 59.0, "H": 20.0, "O": 10.0, "Si": 11.0}, "method": "One cell of this glass, which learned potentials quenched from the melt and DFT then relaxed. One cell's values scatter about the glass's. Springs hindered gas molecules from forming while it was hot, and where there is Si they also hinder any O from bonding to C or H. The density is an input. So fast a quench leaves far more dangling bonds than a real film has, and the composition may really crystallise or unmix. VASP then calculated the cells in r²SCAN+rVV10 at one k-point, without spin. A learned potential proposes how the ions follow a strain or a field, and directions in which it slides are pinned. That can leave one cell's modulus a fifth too high. The moduli are Voigt's averages, an upper bound. Neighbours are counted within 0.4 Å of the sum of their covalent radii but not across four-membered rings, and their means are over the atoms other than hydrogen. The mean bond length averages each kind of bond's median, and leaves out bonds to hydrogen. The formation energy is from the elements' crystals and molecules, with no correction. The electrons' responses are plain r²SCAN's. The spectrum is of independent electrons on a finer mesh, with the empty bands raised by HSE06's shift. The index is at 633 nm, from ε∞ in a finite field, with that spectrum's dispersion.", "check_against_measurements": {"summary": "Against measurements on deposited films, at their measured densities, this method's mean error, and its root-mean-square error in a change, were: Young's modulus 15% high and 31% (9 cases, and 4 with no value); index 31% high and 76% (10 cases, and 7 with no value); dielectric constant κ 4% low and 23% (13 cases, and 1 with no value). Over amorphous materials of all sorts, they were 1% high and 2% for 50 bond lengths, and 1% high and 13% for 53 coordination numbers. The index did no better than predicting no change. No formation energy or thermal conductivity was compared.", "properties": {"Young's modulus": {"bar": "missed, with an error in a change of 31%, against a bar of 22% and 143% for predicting no change", "least_change_taken_as_resolved": "37%"}, "dielectric constant κ": {"bar": "missed, with an error in a change of 23%, against a bar of 15% and 40% for predicting no change", "least_change_taken_as_resolved": "27%"}, "mean bond length": {"bar": "missed, with an error in a change of 2.7% among films, against a bar of 2% and 22% for predicting no change", "least_change_taken_as_resolved": "4%"}, "mean coordination number": {"bar": "missed, with an error in a change of 13% (15% among films), against a bar of 10% and 69% for predicting no change", "least_change_taken_as_resolved": "17%"}}, "failed": {"refractive index": "an error in a change of 76%, against a bar of 3.5% and 18% for predicting no change"}}, "atoms_in_the_cell": {"C": 70, "H": 24, "O": 12, "Si": 13}, "density_g_per_cm3": 2.711, "youngs_modulus_gpa": 289.639, "mean_coordination": 3.432, "mean_bond_length_angstrom": 1.583, "formation_energy_ev_per_atom": -0.152, "pressure_gpa": 13.903, "bulk_modulus_gpa": 197.271, "shear_modulus_gpa": 115.367, "hse06_gap_between_levels_at_gamma_ev": 0.703, "failures": ["It gave no response to a field. Its ε∞ was very uneven or far too large, as a level in the gap can make it, and is left out."], "structure_from_the_learned_potential": {"cubic_cell_side_angstrom": 9.55, "positions_angstrom": {"C": [[6.166, 1.503, 6.906], [2.088, 4.693, 2.461], [8.035, 4.432, 4.61], [0.822, 3.748, 7.25], [6.873, 5.104, 6.694], [8.363, 7.505, 8.116], [9.285, 4.364, 6.658], [6.334, 5.708, 0.474], [7.632, 2.242, 3.419], [7.223, 6.864, 0.676], [4.413, 1.711, 8.481], [6.263, 8.647, 7.485], [8.668, 2.3, 8.256], [1.088, 5.04, 0.166], [4.421, 4.261, 2.507], [8.049, 4.428, 7.335], [9.259, 4.517, 5.263], [9.292, 3.887, 2.546], [8.392, 6.779, 9.353], [8.678, 1.322, 9.447], [7.71, 3.452, 8.201], [2.801, 6.695, 0.972], [5.94, 3.407, 0.405], [3.338, 3.696, 7.351], [8.597, 0.077, 6.934], [5.674, 4.565, 7.518], [0.466, 3.718, 0.187], [5.444, 0.222, 6.723], [7.261, 1.954, 6.05], [5.723, 2.162, 7.966], [2.272, 5.181, 1.11], [2.065, 4.353, 5.319], [6.599, 9.08, 3.137], [4.266, 6.838, 1.115], [0.887, 4.45, 4.565], [0.87, 4.412, 3.13], [4.479, 4.199, 6.727], [5.88, 7.781, 2.859], [6.919, 4.594, 2.505], [8.541, 1.566, 6.854], [4.401, 8.25, 4.959], [4.068, 0.769, 7.317], [3.266, 4.466, 4.625], [5.621, 4.382, 3.181], [6.846, 4.426, 0.986], [8.007, 3.751, 3.291], [0.487, 2.965, 8.442], [5.649, 4.523, 4.587], [4.46, 4.491, 5.337], [6.272, 8.075, 0.477], [5.281, 9.451, 5.241], [5.554, 8.051, 8.68], [9.34, 3.233, 1.274], [6.863, 4.708, 5.249], [7.842, 1.5, 2.263], [3.252, 4.513, 3.226], [7.718, 9.0, 7.984], [4.913, 5.78, 0.544], [7.08, 9.274, 0.762], [2.086, 3.836, 6.663], [7.767, 0.203, 9.259], [5.024, 7.279, 3.985], [6.962, 1.572, 4.556], [5.154, 7.964, 1.508], [6.525, 0.122, 4.381], [8.592, 2.024, 1.186], [3.498, 2.993, 8.671], [0.134, 6.32, 0.356], [7.207, 0.22, 2.079], [6.258, 3.411, 8.465]], "H": [[0.028, 2.156, 4.693], [4.132, 2.431, 5.017], [0.048, 9.293, 7.128], [9.367, 7.529, 7.714], [4.484, 1.19, 9.442], [7.855, 4.32, 0.611], [4.584, 8.54, 8.829], [7.224, 3.019, 6.038], [0.049, 6.392, 1.438], [9.41, 1.936, 6.349], [6.071, 2.404, 0.8], [2.552, 2.699, 9.07], [3.434, 8.584, 4.582], [1.196, 6.053, 7.53], [2.658, 6.909, 9.448], [7.591, 7.371, 5.395], [0.804, 7.089, 9.533], [5.664, 6.626, 4.577], [4.66, 8.922, 1.497], [4.262, 6.613, 3.58], [8.33, 9.228, 5.959], [1.52, 5.15, 8.73], [3.853, 1.505, 6.534], [1.212, 2.157, 8.431]], "O": [[2.078, 1.506, 1.137], [2.943, 9.052, 2.515], [0.135, 9.353, 4.001], [8.497, 7.009, 3.443], [2.607, 7.947, 7.189], [0.688, 8.846, 1.309], [4.476, 1.487, 2.745], [1.687, 0.6, 5.979], [1.601, 0.139, 8.607], [0.519, 7.332, 5.606], [1.457, 7.189, 3.27], [2.1, 1.685, 3.702]], "Si": [[0.868, 0.633, 0.4], [0.194, 7.74, 4.094], [2.922, 1.103, 2.464], [5.021, 1.531, 4.318], [5.078, 6.236, 8.233], [1.768, 6.589, 6.324], [0.942, 1.064, 4.62], [1.918, 7.952, 1.944], [7.263, 6.521, 2.517], [7.123, 7.058, 6.734], [3.926, 6.993, 6.319], [2.456, 0.014, 7.264], [4.168, 4.081, 0.64]]}}, "structure_relaxed_by_dft": {"cubic_cell_side_angstrom": 9.55, "positions_angstrom": {"C": [[6.138, 1.514, 6.903], [2.14, 4.64, 2.518], [8.07, 4.492, 4.625], [0.848, 3.746, 7.257], [6.886, 5.124, 6.731], [8.288, 7.612, 8.066], [9.32, 4.39, 6.678], [6.345, 5.783, 0.402], [7.599, 2.291, 3.42], [7.145, 6.989, 0.705], [4.439, 1.698, 8.521], [6.214, 8.687, 7.473], [8.685, 2.297, 8.234], [1.549, 4.595, 0.14], [4.476, 4.25, 2.542], [8.077, 4.469, 7.368], [9.298, 4.542, 5.286], [9.327, 3.887, 2.553], [8.333, 7.019, 9.406], [8.679, 1.328, 9.434], [7.741, 3.459, 8.191], [2.743, 6.66, 0.93], [6.024, 3.44, 0.412], [3.37, 3.654, 7.373], [8.545, 0.125, 6.897], [5.695, 4.527, 7.536], [0.632, 3.598, 0.184], [5.394, 0.248, 6.713], [7.217, 1.992, 6.037], [5.747, 2.141, 7.999], [2.371, 5.124, 1.144], [2.115, 4.309, 5.335], [6.519, 9.138, 3.115], [4.221, 6.867, 1.054], [0.931, 4.424, 4.586], [0.918, 4.39, 3.157], [4.516, 4.158, 6.751], [5.784, 7.856, 2.831], [6.955, 4.657, 2.502], [8.506, 1.603, 6.811], [4.363, 8.258, 4.974], [4.054, 0.785, 7.346], [3.315, 4.39, 4.652], [5.663, 4.422, 3.198], [6.912, 4.505, 0.967], [8.022, 3.813, 3.292], [0.507, 2.907, 8.404], [5.691, 4.566, 4.616], [4.504, 4.478, 5.367], [6.19, 8.161, 0.482], [5.23, 9.473, 5.235], [5.514, 8.091, 8.669], [9.387, 3.188, 1.313], [6.902, 4.782, 5.272], [7.784, 1.558, 2.258], [3.294, 4.456, 3.257], [7.666, 9.06, 7.955], [4.925, 5.794, 0.628], [6.994, 9.361, 0.739], [2.119, 3.819, 6.681], [7.715, 0.257, 9.246], [4.963, 7.317, 3.964], [6.948, 1.597, 4.556], [5.066, 8.028, 1.482], [6.472, 0.172, 4.379], [8.566, 2.075, 1.179], [3.537, 2.962, 8.702], [9.473, 6.528, 0.303], [7.144, 0.29, 2.07], [6.299, 3.397, 8.472]], "H": [[0.053, 2.172, 4.685], [4.091, 2.459, 4.975], [9.545, 9.345, 7.107], [9.307, 7.621, 7.696], [4.506, 1.176, 9.486], [7.935, 4.431, 0.614], [4.523, 8.543, 8.782], [7.148, 3.054, 6.034], [0.019, 6.102, 1.296], [9.359, 1.97, 6.275], [6.189, 2.451, 0.831], [2.593, 2.634, 9.083], [3.371, 8.576, 4.639], [1.211, 6.051, 7.585], [2.517, 6.882, 9.428], [7.577, 7.384, 5.382], [0.783, 6.611, 9.221], [5.64, 6.678, 4.534], [4.533, 8.966, 1.444], [4.196, 6.647, 3.569], [8.282, 9.257, 5.924], [1.84, 4.915, 8.701], [3.798, 1.539, 6.587], [1.218, 2.08, 8.311]], "O": [[2.065, 1.441, 1.107], [2.871, 8.994, 2.533], [0.147, 9.333, 4.066], [8.422, 7.09, 3.503], [2.681, 7.905, 7.208], [0.625, 8.846, 1.354], [4.439, 1.458, 2.685], [1.683, 0.569, 6.028], [1.566, 9.541, 8.622], [0.581, 7.298, 5.637], [1.385, 7.126, 3.261], [2.121, 1.624, 3.722]], "Si": [[0.828, 0.577, 0.38], [0.183, 7.719, 4.137], [2.88, 1.046, 2.443], [4.969, 1.55, 4.261], [5.259, 6.204, 8.332], [1.829, 6.562, 6.386], [0.953, 1.054, 4.662], [1.835, 7.9, 1.933], [7.223, 6.613, 2.519], [7.088, 7.105, 6.719], [4.028, 6.991, 6.356], [2.462, 9.52, 7.307], [4.243, 4.068, 0.673]]}}, "run_times": ["melt and quenches on learned NEPs in LAMMPS, and an anneal on PET-MAD-S 1.6, 6 runs (113 to 120 atoms): 6,832 to 7,355 s each on 4 vCPUs (AMD EPYC).", "r²SCAN+rVV10 relaxation in VASP, 5 runs (113 to 120 atoms): 402 to 1,610 s each on 16 vCPUs (AMD EPYC).", "r²SCAN response to a field in VASP, 3 runs (113 to 119 atoms): 626 to 1,505 s each on 16 vCPUs (AMD EPYC, Intel Xeon).", "r²SCAN+rVV10 force constants in VASP, 3 runs (113 to 119 atoms): 425 to 790 s each on 16 vCPUs (AMD EPYC).", "r²SCAN+rVV10 elastic constants in VASP, 5 runs (113 to 120 atoms): 440 to 927 s each on 16 vCPUs (AMD EPYC, Intel Xeon).", "HSE06 levels in VASP, 3 runs (113 to 119 atoms): 79 to 106 s each on 16 vCPUs (AMD EPYC).", "r²SCAN optical spectrum in VASP, 3 runs (113 to 119 atoms): 290 to 328 s each on 16 vCPUs (AMD EPYC)."]}